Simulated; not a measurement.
{"formula": "Sr2FeVO6", "space_group": "P4/mmm", "property": "plasma frequency and Fermi velocity", "method": {"name": "r²SCAN+U (U = 2.5 eV on Fe and 1 eV on V)", "program": "The DFT code and BoltzTraP2 26.3.1", "known_error": "In our tests on 28 metals, its plasma frequencies missed the measured ones by 13% in the median and were mostly too high, most of all in the magnets Fe and FeSn, at 1.7 and 2.6 times the measured."}, "notes": ["BoltzTraP2 interpolated the bands from 224 irreducible k-points. The sums over the Fermi surface are at 300 K, without spin–orbit coupling. The plasma frequency is Drude's, unscreened. All electrons are taken to have one mean free path λ, which isn't calculated. Correlations that make electrons heavier are left out.", "These figures depend on the U, and this method can leave a real Mott insulator metallic.", "These are the figures of the magnetic order that is given, and can change much with that order.", "The remaining notes are on the crystal's structure and ground state.", "r²SCAN+U can choose the wrong magnetic order, or give one to a crystal that really has none."], "caution": "Some of these results are doubtful; see the notes after them.", "structure": {"cell": {"a": 3.863, "c": 7.803}, "sites": [["Sr", "2g", 0, 0, 0.2381], ["Fe", "1c", 0.5, 0.5, 0], ["V", "1d", 0.5, 0.5, 0.5], ["O", "2e", 0, 0.5, 0.5], ["O", "2f", 0, 0.5, 0], ["O", "2h", 0.5, 0.5, 0.2679]], "relaxed_in": "r²SCAN+U (U = 2.5 eV on Fe and 1 eV on V)", "starting_structure": "a calculated one from the Alexandria database"}, "values": {"plasma_frequency_eV": 1.99, "rms_fermi_velocity_1e5_m_per_s": 4.12, "resistivity_times_mean_free_path_1e-16_ohm_m2": 51.3, "lowest_plasma_frequency_eV": 0.1, "highest_plasma_frequency_eV": 2.44, "resistivity_times_mean_free_path_along_best_axis_1e-16_ohm_m2": 34.2, "resistivity_times_mean_free_path_along_worst_axis_1e-16_ohm_m2": null}, "ground_state": {"method": "r²SCAN+U", "program": "dft", "energy_above_hull_meV_per_atom": 96, "magnetic_order": "antiferromagnetic"}, "notes_on_the_results": {"notes": ["The plasma frequency is 2.44 eV in the ab plane and 0.10 along c, with a root mean square of 1.99. On their own k-mesh, these sums have 0.10 states per eV and atom at the Fermi level.", "The resistivity times λ is 34.2 × 10⁻¹⁶ Ω m² in the ab plane and 20000 along c, with a harmonic mean of 51.3. A product of over 999 isn't given as a value, since it is only rough, and the k-mesh's noise can make it far too low.", "A plasma frequency under 0.2 eV may be mostly the k-mesh's noise.", "The remaining notes are on the crystal's structure and ground state.", "The crystal comes out as a metal with its U, which suits insulators: a U favours moments, and an order of charges or orbitals that would open a gap can be missed."]}, "run_times": {"this_property": ["r²SCAN+U single point with band energies, 5 runs (20 atoms, 392 k-points, spin-polarised): from 22 s (bands at 42 k-points) to 44 s (bands at 320 k-points) on 16 vCPUs (AMD EPYC), summing to 2.9 min.", "BoltzTraP2, band interpolation and Boltzmann transport, 3 runs (20 atoms, 4 bands): from 2 s (42 irreducible k-points) to 3 s (100 irreducible k-points) on 4 vCPUs (AMD EPYC), summing to 7 s.", "Together these used 46 vCPU-minutes."]}}